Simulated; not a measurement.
{"formula": "Sr8RuIr3O16", "space_group": "I-4", "property": "band gap", "method": {"name": "HSE06, without phonons or spin–orbit coupling", "program": "dft", "known_error": "In our one test on a magnet of a 4d or 5d metal HSE06's gap was about 2 eV wider than the measured one, and in 44 magnetic insulators of 3d metals it missed by 0.7 eV on average."}, "notes": ["Whether the gap is direct is judged in the zone of the magnetic cell, which is twice as large as the crystal's primitive cell and folds its bands.", "HSE06 with spin–orbit coupling isn't set up here for magnets.", "Spin–orbit coupling, which is left out, may change this gap.", "The remaining notes are on the crystal's structure and ground state.", "Without a U, r²SCAN can turn an insulating oxide or halide with moments into a metal.", "The magnetic orders were compared without spin–orbit coupling, which is strong on Ru and Ir, and can change which is lowest.", "r²SCAN can give a metal moments that are too large, or that the real one lacks, and can choose the wrong order."], "caution": "Some of these results are doubtful; see the notes after them.", "values": {"band_gap_eV": 0.98, "gap_type": "indirect", "least_direct_gap_eV": 1.21, "band_gap_with_spin_orbit_eV": null}, "structure": {"cell": {"a": 5.47, "c": 25.885}, "sites": [["Sr", "4e", 0, 0, 0.1755], ["Sr", "4e", 0, 0, 0.3247], ["Sr", "4f", 0, 0.5, 0.0744], ["Sr", "4f", 0, 0.5, 0.5744], ["Ru", "2a", 0, 0, 0], ["Ir", "2b", 0, 0, 0.5], ["Ir", "2c", 0, 0.5, 0.25], ["Ir", "2d", 0, 0.5, 0.75], ["O", "4e", 0, 0, 0.0794], ["O", "4e", 0, 0, 0.4195], ["O", "4f", 0, 0.5, 0.1702], ["O", "4f", 0, 0.5, 0.6703], ["O", "8g", 0.193, 0.193, 0.25], ["O", "8g", 0.2033, 0.2895, 0]], "relaxed_in": "r²SCAN", "starting_structure": "a guess, made by putting other elements into another crystal's structure, and relaxing or resizing it with learned potentials"}, "ground_state": {"method": "r²SCAN", "program": "dft", "energy_above_hull_meV_per_atom": 3, "band_gap_eV": 0.0, "band_gap_with_spin_orbit_eV": 0.0, "magnetic_order": "antiferromagnetic", "kind_of_order_is_decided_in_this_method": false}, "notes_on_the_results": {"notes": ["HSE06 can hold up moments and open a false gap in a compound of a 4d or 5d metal that is really a metal, as many ruthenates and molybdates are.", "The structure was relaxed as a metal's, since r²SCAN leaves it no gap.", "The remaining notes are on the crystal's structure and ground state.", "The magnetic order is undecided, since the lowest states are too close to rank with confidence.", "In its magnetic order, a distortion shifts atoms by up to 0.01 Å, which is averaged out in the structure that is given.", "Spin–orbit coupling takes the ground state's density of states at the Fermi level from 0.04 to 0.19 per eV per atom."]}, "run_times": {"this_property": ["HSE06 single point with band energies, 2 runs (56 atoms, 8 k-points, bands at 8 k-points, spin-polarised): 5.4 to 8.3 min each on 32 vCPUs (Intel Xeon).", "PBEsol+U single point, 2 runs (56 atoms, 4 k-points, spin-polarised): 60 to 93 s each on 4 vCPUs (Intel Xeon).", "PBEsol+U search for the lowest filling of the orbitals (56 atoms, 4 k-points, spin-polarised, light settings): 2.8 min on 16 vCPUs (Intel Xeon).", "Together these used 8.2 vCPU-hours."]}}